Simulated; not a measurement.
{"formula": "Ba2GeSb4S10", "space_group": "P4_2/mbc", "property": "effective masses", "method": {"name": "r²SCAN+rVV10 without spin–orbit coupling or phonons, as the bare bands' conductivity masses, averaged over each edge's carriers at 300 K", "program": "The DFT code and BoltzTraP2 26.3.1", "known_error": "In our tests against HSE06 with spin–orbit coupling, r²SCAN's mean masses were 8% off for the electrons of 12 semiconductors and 13% off for the holes of nine, which were mostly too light."}, "notes": ["A carrier's mass is the harmonic mean over directions.", "The distance to the next band is the least at one k-point, among the states within 0.1 eV of the edge.", "The remaining notes are on the crystal's structure and ground state.", "The gap in r²SCAN+rVV10 is typically 20 to 30% too narrow, by our tests."], "structure": {"cell": {"a": 11.393, "c": 13.569}, "sites": [["Ba", "8g", 0.2334, 0.7334, 0.25], ["Ge", "4b", 0, 0, 0.25], ["Sb", "8h", 0.039, 0.845, 0], ["Sb", "8h", 0.1309, 0.4126, 0], ["S", "8h", 0.2306, 0.7437, 0], ["S", "16i", 0.0192, 0.1531, 0.3492], ["S", "16i", 0.021, 0.3185, 0.1335]], "relaxed_in": "r²SCAN+rVV10", "starting_structure": "a measured one from the Crystallography Open Database"}, "values": {"electron_mass_mₑ": 0.46, "electron_masses_by_direction_mₑ": {"in the ab plane": 0.4, "along c": 0.65}, "electron_density_of_states_mass_mₑ": 0.45, "effective_density_of_conduction_states_at_300_K_per_cm3": 7.4e+18, "conduction_bottom_at": "Γ", "distance_to_the_next_conduction_band_eV": 0.23, "hole_mass_mₑ": 1.1, "hole_masses_by_direction_mₑ": {"in the ab plane": 1.3, "along c": 0.81}, "hole_density_of_states_mass_mₑ": 0.99, "effective_density_of_valence_states_at_300_K_per_cm3": 2.5e+19, "valence_top_at": "Γ", "distance_to_the_next_valence_band_eV": 0.2}, "ground_state": {"method": "r²SCAN+rVV10", "program": "dft", "energy_above_hull_meV_per_atom": 0, "magnetic_order": "none"}, "run_times": {"this_property": ["r²SCAN+rVV10 single point with band energies, 6 runs (68 atoms, 8 k-points): from 22 s (bands at 9 k-points) to 9.2 min (bands at 320 k-points) on 16 vCPUs (AMD EPYC), summing to 25 min.", "BoltzTraP2, band interpolation and Boltzmann transport (68 atoms, 11 bands, 199 irreducible k-points): 3 s on 4 vCPUs (Intel Xeon).", "Together these used 6.6 vCPU-hours."]}}